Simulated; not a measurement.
{"material": "amorphous Sc₀.₇Hf₀.₃O₁.₄₁N₀.₁₆ on GaN", "family": "amorphous insulators on GaN and silicon carbide", "design": {"channel": "GaN", "host": "Sc", "guest": "Hf", "share": 0.3, "nitrogen": 0.1}, "what": "one cell of amorphous Sc₀.₇Hf₀.₃O₁.₄₁N₀.₁₆", "formula": "Hf12Sc28N6O57", "method": "Quenched from the melt with the learned potential PET-MAD, which also gave the vibrations, and relaxed with its cell in r²SCAN (our DFT code). The gap with vibrations is from one snapshot, so its difference from the gap at rest is noisy. A gap is at Γ. It passes over one filled level for every 20 anions, and up to as many empty ones that are spread over fewer than ten atoms. The optical permittivity is from r²SCAN in VASP.", "check_against_measurements": {"summary": "Barriers for holes were compared with 18 photoemission values from three groups, mostly of simple oxides on GaN. A change of insulator within one group's values was 0.63 eV off, against 1.03 eV for predicting no change, but among the metal oxides alone it was hardly better than predicting no change. Barriers for electrons failed the same check (1.6 eV off, no better than no change), and oxynitrides, the interface's own dipole and the other properties are unchecked.", "properties": {"barrier for holes": {"bar": "missed, with an error in a change of 0.63 eV, where 0.5 was allowed and predicting no change gives 1.03", "least_change_taken_as_resolved": "0.65 eV"}}, "failed": {"barrier for electrons": "an error in a change of 1.63 eV, against a bar of 0.50 and 1.60 for predicting no change"}}, "known_limit": "Against 12 measured cases on GaN and SiC, ten of this method's conduction edges were within about 0.8 eV, as often high as low. MgO's was about 3 eV too low, and that of an oxide of Al and Ti 1.5 eV too high. So a change in the barrier for electrons between insulators was no better than predicting none.", "caveats": ["By our own rule, a cell is partly crystallised if its cations' strongest Bragg peak is over half a perfect crystal's. Glassy ones have 0.15 to 0.4 of it, and some lie between.", "The hybrid's gaps of these glasses can miss those of real films by about 2 eV either way. Silica's is 9.9 eV against a measured 8.9 (Afanas'ev and Stesmans, 2000), and MgO's barriers on GaN are 2.3 eV for holes and 0.1 for electrons, against a measured 1.2 and 2.8 (Supardan and colleagues, 2019)."], "quench_ps": 13.8, "partly_crystallised": false, "gap_ev": {"r2scan": 3.53, "hse06": 4.535, "dielectric_dependent_pbe0": 5.101, "dielectric_dependent_pbe0_with_vibrations": 5.08}, "cations": {"Hf": {"anions_around": 5.75, "median_bond_angstrom": 2.062}, "Sc": {"anions_around": 5.857, "median_bond_angstrom": 2.121}}, "largest_force_left_ev_angstrom": 0.04, "structure_from_learned_potential": {"lattice_angstrom": [[10.959, 0.0, 0.0], [0.0, 10.959, 0.0], [0.0, 0.0, 10.959]], "sites_fractional": [["Hf", 0.3924, 0.0168, 0.406], ["O", 0.1387, 0.2713, 0.7729], ["Sc", 0.2781, 0.2042, 0.8851], ["Sc", 0.6234, 0.1886, 0.5022], ["Sc", 0.7207, 0.9768, 0.7407], ["Sc", 0.0027, 0.8136, 0.7752], ["O", 0.1079, 0.7825, 0.9356], ["O", 0.3075, 0.837, 0.0908], ["O", 0.7394, 0.185, 0.9071], ["O", 0.2624, 0.089, 0.0567], ["O", 0.9501, 0.4027, 0.4502], ["O", 0.9631, 0.934, 0.4125], ["Sc", 0.2119, 0.7596, 0.2494], ["O", 0.2388, 0.9205, 0.3511], ["Hf", 0.5952, 0.509, 0.5632], ["O", 0.6676, 0.3487, 0.603], ["O", 0.3548, 0.6271, 0.2159], ["Sc", 0.1591, 0.6803, 0.585], ["O", 0.7655, 0.9234, 0.5762], ["Sc", 0.7498, 0.5922, 0.2667], ["Hf", 0.0391, 0.4013, 0.8664], ["Hf", 0.4698, 0.6881, 0.084], ["Sc", 0.4111, 0.6536, 0.4013], ["O", 0.7722, 0.2119, 0.151], ["O", 0.9453, 0.2615, 0.9384], ["O", 0.0629, 0.1364, 0.4928], ["Sc", 0.2434, 0.4996, 0.113], ["O", 0.4829, 0.533, 0.7329], ["O", 0.2025, 0.3293, 0.0118], ["Sc", 0.0414, 0.3036, 0.578], ["Sc", 0.813, 0.2916, 0.3232], ["Hf", 0.3337, 0.3321, 0.3976], ["O", 0.5736, 0.3141, 0.0226], ["Sc", 0.3381, 0.4207, 0.6653], ["Sc", 0.6183, 0.9274, 0.2547], ["Hf", 0.2037, 0.2311, 0.1683], ["O", 0.3983, 0.7803, 0.8438], ["O", 0.2606, 0.148, 0.3297], ["O", 0.1728, 0.3905, 0.2686], ["Hf", 0.0994, 0.0381, 0.3444], ["Hf", 0.3416, 0.9331, 0.7476], ["O", 0.6346, 0.2978, 0.3404], ["Sc", 0.8735, 0.5701, 0.5415], ["O", 0.9352, 0.9713, 0.7306], ["N", 0.1078, 0.6151, 0.1724], ["Sc", 0.1391, 0.9392, 0.0362], ["O", 0.7371, 0.951, 0.9246], ["O", 0.801, 0.1617, 0.4494], ["O", 0.8503, 0.7071, 0.1337], ["N", 0.9324, 0.6538, 0.3768], ["Sc", 0.5573, 0.1872, 0.8535], ["Sc", 0.7831, 0.349, 0.0181], ["O", 0.905, 0.4993, 0.9739], ["O", 0.8534, 0.444, 0.2132], ["N", 0.9277, 0.4427, 0.7203], ["O", 0.4359, 0.0507, 0.8817], ["O", 0.9192, 0.1922, 0.6763], ["Sc", 0.7341, 0.7946, 0.0129], ["O", 0.3587, 0.9752, 0.577], ["O", 0.2001, 0.0343, 0.8203], ["O", 0.7184, 0.7943, 0.3436], ["Sc", 0.6205, 0.8441, 0.5058], ["Hf", 0.8994, 0.8137, 0.2919], ["O", 0.786, 0.9444, 0.1616], ["N", 0.4275, 0.4711, 0.4797], ["O", 0.382, 0.3218, 0.2095], ["O", 0.6199, 0.6692, 0.923], ["O", 0.5637, 0.8844, 0.7039], ["O", 0.0614, 0.8765, 0.1928], ["Sc", 0.4194, 0.9787, 0.056], ["O", 0.5851, 0.0137, 0.4259], ["Hf", 0.9999, 0.6522, 0.0282], ["Hf", 0.5586, 0.7058, 0.749], ["O", 0.6451, 0.1372, 0.6957], ["Sc", 0.9016, 0.0464, 0.5472], ["N", 0.4158, 0.3077, 0.8126], ["Sc", 0.8069, 0.5685, 0.8158], ["O", 0.497, 0.0678, 0.1963], ["O", 0.3776, 0.5636, 0.979], ["O", 0.5602, 0.8519, 0.0876], ["Sc", 0.783, 0.2967, 0.7357], ["O", 0.9881, 0.6919, 0.6401], ["O", 0.1349, 0.5462, 0.9383], ["Sc", 0.5491, 0.2488, 0.1903], ["O", 0.5999, 0.6006, 0.1659], ["O", 0.2276, 0.5597, 0.7053], ["O", 0.2171, 0.3484, 0.5398], ["O", 0.1986, 0.8058, 0.7126], ["Sc", 0.251, 0.6678, 0.854], ["O", 0.5083, 0.6976, 0.553], ["N", 0.7139, 0.6319, 0.6664], ["Hf", 0.8281, 0.0747, 0.0341], ["O", 0.8753, 0.7329, 0.8889], ["O", 0.4702, 0.836, 0.3476], ["Sc", 0.0156, 0.5025, 0.2995], ["O", 0.7154, 0.5351, 0.4324], ["O", 0.4384, 0.1976, 0.4655], ["O", 0.0469, 0.1451, 0.205], ["Sc", 0.0228, 0.1151, 0.8118], ["O", 0.9903, 0.0209, 0.9717], ["O", 0.2355, 0.6799, 0.4226], ["Sc", 0.511, 0.4466, 0.9012], ["O", 0.6987, 0.4211, 0.8577]]}, "structure_after_r2scan": {"lattice_angstrom": [[11.073, 0.17, -0.16], [0.17, 10.98, -0.154], [-0.16, -0.154, 10.898]], "sites_fractional": [["Hf", 0.3832, 0.0341, 0.4304], ["O", 0.1324, 0.2731, 0.7719], ["Sc", 0.275, 0.2137, 0.8838], ["Sc", 0.6302, 0.1756, 0.5028], ["Sc", 0.7283, 0.9934, 0.7477], ["Sc", 0.9979, 0.8168, 0.7775], ["O", 0.1054, 0.7908, 0.9412], ["O", 0.3058, 0.8322, 0.0919], ["O", 0.7441, 0.1737, 0.8999], ["O", 0.2701, 0.0852, 0.0596], ["O", 0.954, 0.4001, 0.4478], ["O", 0.9755, 0.9281, 0.4188], ["Sc", 0.2114, 0.7559, 0.2497], ["O", 0.254, 0.9232, 0.3513], ["Hf", 0.6038, 0.5029, 0.5543], ["O", 0.6768, 0.3442, 0.5943], ["O", 0.343, 0.6032, 0.2259], ["Sc", 0.1558, 0.6829, 0.5892], ["O", 0.7604, 0.9553, 0.5678], ["Sc", 0.752, 0.5943, 0.2608], ["Hf", 0.0357, 0.4104, 0.8632], ["Hf", 0.4677, 0.6858, 0.1237], ["Sc", 0.4031, 0.6468, 0.4074], ["O", 0.7695, 0.2184, 0.1531], ["O", 0.9402, 0.2756, 0.9306], ["O", 0.0651, 0.1376, 0.4915], ["Sc", 0.2391, 0.497, 0.1092], ["O", 0.4993, 0.5283, 0.7267], ["O", 0.1963, 0.3266, 0.0152], ["Sc", 0.0475, 0.3038, 0.5807], ["Sc", 0.7962, 0.3145, 0.3399], ["Hf", 0.3342, 0.3356, 0.3991], ["O", 0.5751, 0.3139, 0.0159], ["Sc", 0.3478, 0.4298, 0.6676], ["Sc", 0.6115, 0.9107, 0.2515], ["Hf", 0.2103, 0.2257, 0.1705], ["O", 0.3974, 0.7921, 0.8301], ["O", 0.2575, 0.1525, 0.3419], ["O", 0.1762, 0.3889, 0.2691], ["Hf", 0.1045, 0.0317, 0.3457], ["Hf", 0.313, 0.9422, 0.7561], ["O", 0.6203, 0.2853, 0.3444], ["Sc", 0.877, 0.5653, 0.5425], ["O", 0.9276, 0.9764, 0.7348], ["N", 0.1047, 0.6128, 0.1736], ["Sc", 0.1314, 0.9533, 0.0483], ["O", 0.725, 0.9482, 0.9307], ["O", 0.8027, 0.1644, 0.4414], ["O", 0.85, 0.708, 0.1327], ["N", 0.9305, 0.648, 0.3752], ["Sc", 0.5506, 0.1929, 0.8545], ["Sc", 0.7924, 0.3555, 0.0246], ["O", 0.9075, 0.5088, 0.9709], ["O", 0.8546, 0.4408, 0.2065], ["N", 0.9262, 0.4476, 0.7143], ["O", 0.425, 0.0588, 0.8752], ["O", 0.9197, 0.1955, 0.6741], ["Sc", 0.7295, 0.7879, 0.0056], ["O", 0.3422, 0.9953, 0.5951], ["O", 0.1813, 0.0412, 0.8374], ["O", 0.7249, 0.7873, 0.3479], ["Sc", 0.6466, 0.8305, 0.5191], ["Hf", 0.9019, 0.8107, 0.2962], ["O", 0.7802, 0.9402, 0.1722], ["N", 0.429, 0.4731, 0.48], ["O", 0.3828, 0.3035, 0.2114], ["O", 0.6402, 0.6634, 0.8958], ["O", 0.596, 0.8784, 0.7027], ["O", 0.0617, 0.8713, 0.1991], ["Sc", 0.4209, 0.969, 0.0441], ["O", 0.5594, 0.9845, 0.423], ["Hf", 0.0004, 0.6601, 0.0269], ["Hf", 0.5499, 0.7117, 0.7416], ["O", 0.6359, 0.1464, 0.6948], ["Sc", 0.9076, 0.0526, 0.545], ["N", 0.4113, 0.3197, 0.8185], ["Sc", 0.7989, 0.5758, 0.8116], ["O", 0.5157, 0.0606, 0.1734], ["O", 0.3806, 0.5772, 0.9842], ["O", 0.5594, 0.837, 0.0768], ["Sc", 0.7826, 0.2972, 0.7396], ["O", 0.9876, 0.6915, 0.6406], ["O", 0.1362, 0.5524, 0.9353], ["Sc", 0.5539, 0.2413, 0.1816], ["O", 0.6124, 0.579, 0.1382], ["O", 0.2428, 0.5756, 0.7115], ["O", 0.2207, 0.3564, 0.5421], ["O", 0.1829, 0.8163, 0.7148], ["Sc", 0.2542, 0.6773, 0.8694], ["O", 0.5066, 0.7067, 0.5495], ["N", 0.7175, 0.6338, 0.6445], ["Hf", 0.8135, 0.0678, 0.0448], ["O", 0.8754, 0.7367, 0.8854], ["O", 0.4863, 0.7726, 0.2939], ["Sc", 0.0157, 0.4971, 0.2965], ["O", 0.7208, 0.5072, 0.4144], ["O", 0.4408, 0.2023, 0.4801], ["O", 0.0654, 0.1221, 0.1932], ["Sc", 0.0094, 0.1235, 0.8237], ["O", 0.9751, 0.0245, 0.9796], ["O", 0.2309, 0.6918, 0.4281], ["Sc", 0.5211, 0.46, 0.9083], ["O", 0.7051, 0.4212, 0.8617]]}, "run_times": ["r²SCAN and HSE06 on the channel's crystal in our DFT code (4 atoms): 11 s on 16 vCPUs (Intel Xeon).", "melt, quench and vibrations of the glass with PET-MAD, 6 runs (103 atoms): 2,882 to 3,126 s each on 4 vCPUs (AMD EPYC).", "r²SCAN relaxation of the glass in our DFT code, 6 runs (103 atoms): 151 to 494 s each on 16 vCPUs (AMD EPYC, Intel Xeon).", "levels of the glass in our DFT code, once with HSE06 and twice with dielectric-dependent PBE0, 6 runs (103 atoms): 310 to 1,137 s each on 16 vCPUs (AMD EPYC, Intel Xeon).", "melt and quench of the insulator on the channel with PET-MAD, 10 runs (287 atoms): 1,203 to 3,699 s each on 16 vCPUs (AMD EPYC).", "r²SCAN relaxation of the stack in our DFT code, 10 runs (377 atoms): 446 to 960 s each on 16 vCPUs (AMD EPYC, Intel Xeon)."]}